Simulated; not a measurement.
{"property": "core-level binding energies and their shifts (XPS)", "surface": "bare Si(100), with buckled dimers (p(2×2))", "species": "NbCl5 (niobium pentachloride), after a reaction on the surface. It is split into Cl2Nb (bonded to the surface's Si) and 3 × Cl (bonded to the surface's Si). Within the adsorbate 3 Nb–Cl bonds opened.", "structure_from": "r²SCAN+rVV10 in our DFT code relaxed it, after a search with a learned potential. That search was for the whole adsorbate and met this product on the way, so other products may lie lower, and the barrier to it wasn't calculated. In that functional it lies at -3.46 eV from the clean slab and the free adsorbate.", "series": ["Core levels of the products of the adsorption of the compounds MCl5 on bare Si(100), with buckled dimers (p(2×2)), changing the central atom M", "Core levels of the products of the adsorption of NbCl5 on Si(100), changing how the surface is ended"], "slab": "The slab was cut from the bulk crystal, with 7 atomic layers and an H-capped back. The lowest 2 layers and their H are held. Here its cell has 56 Si, 16 H, Nb and 5 Cl in all, on 1.18 nm², which makes 0.85 of the added species per nm². The p(2×2) buckling stands in for the real face's closely related c(4×2).", "definition": "A binding energy is the energy that takes one electron out of that atom's core shell, with the other electrons relaxed and the nuclei held, as in the main line of an X-ray photoelectron spectrum (XPS). It counts from the clean face's vacuum level, with the substrate's own lines held where they are on the clean face, as spectra are aligned in practice. A measured spectrum counts from the sample's Fermi level, and so lies several eV lower, so it's the distances between the lines here, the substrate's included, that compare with one. A shift is this line less the other, so that a positive one is a higher binding energy. Its initial-state part is the change in the depth of the shell's Kohn–Sham level without a hole, and its final-state part is the rest, which is negative where the hole is better screened. Satellites, multiplets and vibrations are left out.", "method": "Plane-wave PAW DFT in VASP 6.6.1, in r²SCAN, HSE06 and PBEsol, all on that one structure, with a cutoff of 450 eV, real-space projectors, Gaussian smearing of 0.05 eV, a shifted 2×2 mesh, and the Coulomb kernel cut off across the vacuum. The PAW files are Si_GW, H, Nb_sv and Cl_GW. Each energy is the difference of two self-consistent total energies, with and without the hole (ΔSCF). The hole is spherical and has no spin, and the rest of the core is frozen. The runs have no spin. The electron leaves the slab. Our own classical correction turns the thin slab, with a hole in every cell, into a thick solid with one hole. It treats the hole as a charge in a layered dielectric (after Komsa and Pasquarello, Phys. Rev. Lett. 110, 095505, 2013), whose permittivity is the slab's own answer to a field in r²SCAN. With a hole the bands' fillings are held, with few or no empty bands, so VASP's warnings of too few bands and of their order are expected. The energy is minimised until a step gains under 3 meV, or for at most 16 steps (twice, if those still gain over 30), in PBEsol from the ground state's orbitals, and then in each other functional from the last one's. That aims at the state which grows out of the ground state, though where the hole pulls an empty level down, electrons can drift into it. HSE06 took one point of that mesh, plus r²SCAN's change from there to the whole mesh. Charges are Bader's, from critic2, and count the hole's own. They're only a rough guide to a shift, since a hole makes its atom's basin swell, and the border between two atoms of one element moves easily. So a species' gain of Bader electrons overstates what the hole draws from the slab, most of all where its atom is bonded to the surface. A bond here is a distance within about 0.4 Å of the sum of two covalent radii.", "scale": "The calculation gives only differences, so each functional is made to match one measured line of each element, which no shift depends on: Nb 3d5/2 at 202.3 eV from the Fermi level in niobium (as given by the X-Ray Data Booklet), with HSE06 made to match r²SCAN on NbCl5 gas instead; Cl 2p3/2 at 207.39 eV in HCl gas (as given by Beach, 1985); Si 2p3/2 at 107.1 eV in SiH4 gas (our estimate from the 107.3 eV that Ozaki et al., 2016 give for Si 2p, which we take for the doublet's centre). ", "known_errors": "Our lab check was on bare and ended faces of Si, Ge, diamond and SiC, small organic molecules on Si and Ge, and bare III–V faces. r²SCAN missed 31 measured shifts between two lines of one element in one sample by 0.12 eV on average, or 25% of their mean size (HSE06 by 0.12 eV and PBEsol by 0.14 eV), and by 0.6 at most, and had the right sign in 24 of the 25 of 0.2 eV or more. It missed 6 distances between lines of unlike elements by 0.17 eV on average, or 0.06% (HSE06 by 0.16 eV and PBEsol by 0.24 eV), and by 0.3 at most. In a change of those from one species or surface to another it missed by 0.23 eV, or 25% of the changes' mean size. That met our own marks. It had no case like this one, with such a species on this sort of substrate, so these values' errors may be larger. A transition metal's own line in a compound is less sure: r²SCAN missed 6 measured shifts of Ti, Cr, Fe and Co between gases by 0.45 eV on average, or 18% (HSE06 by 0.30 eV). The scale of Nb is set in a metallic crystal, and carries over to other materials less well. On such scales r²SCAN's binding energies of gases were off from measurements by -0.1 to +0.1 eV for Sn, -1.2 to -0.3 eV for Ti, -1.1 to -0.3 eV for Cr, +0.3 to +0.4 eV for Fe and +0.2 to +0.9 eV for Co (at most 0.3%), and no other element was tested. A distance between such a line and another element's has that error too, and shifts between like compounds should be surer. On the molecules by which we chose the PAW files, r²SCAN's shifts differed on average from those of all-electron PySCF, whose whole core relaxes, by 0.12 eV for Nb (5%; 2 molecules; 0.08 eV in the final-state part alone), 0.09 eV for Cl (3%; 7 molecules; 0.03 eV in the final-state part alone) and 0.18 eV for Si (7%; 6 molecules; 0.11 eV in the final-state part alone). In tests on a few insulators and semiconductors, a line moved by 0.03 eV on average and 0.16 at most with the holes twice as far apart, at the same coverage (21 holes, in PBEsol); by 0.03 eV on average and 0.10 at most with a thicker slab (9 holes, in PBEsol); by 0.01 eV on average and 0.08 at most with a finer k-mesh (15 holes, in PBEsol); by 0.03 eV on average and 0.13 at most with a cutoff of 600 eV and exact projectors (9 holes, in r²SCAN). No shift of a surface species from a free molecule was checked against measurements, and such a one also has the error of the face's vacuum level. The lines are for this coverage, and include the field of the species in the other cells. In three PBEsol tests outside metals, a quarter of the coverage moved a line by 0.14 to 0.37 eV, or 14 to 27% of the species' change to the vacuum level. A line also depends on its structure: bonds 0.02 Å shorter moved one molecule's Hf 4f by 0.22 eV.", "substrate": {"about": "Its own lines are of a hole on one atom near the clean slab's middle, which is only 4 Å under its outermost atoms, moved by their initial-state shifts to the mean of that element's atoms there.", "binding_energy_eV": {"Si 2p3/2": {"r²SCAN": 104.24, "HSE06": 104.29, "PBEsol": 104.34}}, "standard_deviation_of_those_atoms'_levels_in_r²SCAN_eV": {"Si": 0.17}, "electronic_permittivity_in_the_slab's_middle_in_r²SCAN": 12.5, "change_of_the_vacuum_level_from_the_clean_face's_in_r²SCAN_eV": 0.28}, "lines": [{"line": "Nb 3d5/2", "atom": "Nb1", "which_is": "Nb in Cl2Nb, bonded to 2 Cl, and to 3 Si of the surface", "atoms_like_it_with_itself": 1, "bond_lengths_ang": {"Cl": [2.26, 2.26], "surface Si": [2.54, 2.57, 2.61]}, "height_over_the_clean_face's_outermost_heavy_atom_ang": 1.0, "doubt": "Its energy was slow to settle, probably as electrons drifted into a level that the hole pulls down. So every functional's value may include some or all of that transfer, and a measured line may be split, or lie higher. ", "binding_energy_eV": {"r²SCAN": 209.62, "HSE06": 209.42, "PBEsol": 209.23}, "shifts": [{"from": "free NbCl5's Nb bonded to 5 Cl", "eV": {"r²SCAN": -5.09, "HSE06": -5.29, "PBEsol": -4.91}, "initial-state_part_in_r²SCAN_eV": -2.34, "final-state_part_in_r²SCAN_eV": -2.75}], "in_r²SCAN": {"bader_charge_without_and_with_the_hole_e": [1.44, 0.96], "species'_gain_of_bader_electrons_with_the_hole": 1.11, "correction_for_the_hole's_images_already_included_eV": 2.39}}, {"line": "Cl 2p3/2", "atom": "Cl2", "which_is": "Cl, bonded to Si of the surface", "atoms_like_it_with_itself": 3, "bond_lengths_ang": {"surface Si": [2.07]}, "height_over_the_clean_face's_outermost_heavy_atom_ang": 1.5, "binding_energy_eV": {"r²SCAN": 203.91, "HSE06": 203.84, "PBEsol": 203.85}, "shifts": [{"from": "free NbCl5's Cl bonded to Nb (the mean of 5 such atoms, at 205.83 eV in r²SCAN, which lie from 205.43 to 206.10)", "eV": {"r²SCAN": -1.92, "HSE06": -2.04, "PBEsol": -1.98}, "initial-state_part_in_r²SCAN_eV": -0.55, "final-state_part_in_r²SCAN_eV": -1.37}], "in_r²SCAN": {"bader_charge_without_and_with_the_hole_e": [-0.75, -0.03], "species'_gain_of_bader_electrons_with_the_hole": 0.18, "range_of_the_like_atoms'_initial-state_shifts_from_this_one_eV": [-0.23, 0.09], "correction_for_the_hole's_images_already_included_eV": 2.58}}, {"line": "Cl 2p3/2", "atom": "Cl3", "which_is": "Cl in Cl2Nb, bonded to Nb", "atoms_like_it_with_itself": 2, "bond_lengths_ang": {"Nb": [2.26]}, "height_over_the_clean_face's_outermost_heavy_atom_ang": 2.7, "doubt": "Its energy was slow to settle, probably as electrons drifted into a level that the hole pulls down. So every functional's value may include some or all of that transfer, and a measured line may be split, or lie higher. ", "binding_energy_eV": {"r²SCAN": 203.8, "HSE06": 203.82, "PBEsol": 203.78}, "shifts": [{"from": "free NbCl5's Cl bonded to Nb (the mean of 5 such atoms, at 205.83 eV in r²SCAN, which lie from 205.43 to 206.10)", "eV": {"r²SCAN": -2.03, "HSE06": -2.06, "PBEsol": -2.06}, "initial-state_part_in_r²SCAN_eV": -0.12, "final-state_part_in_r²SCAN_eV": -1.91}], "in_r²SCAN": {"bader_charge_without_and_with_the_hole_e": [-0.49, 0.08], "species'_gain_of_bader_electrons_with_the_hole": 0.53, "range_of_the_like_atoms'_initial-state_shifts_from_this_one_eV": [0.0, 0.33], "correction_for_the_hole's_images_already_included_eV": 2.69}}, {"line": "Si 2p3/2", "atom": "Si4", "which_is": "surface Si bonded to 2 Si, and to Cl and Nb of the species", "atoms_like_it_with_itself": 1, "bond_lengths_ang": {"Si": [2.39, 2.43], "species Cl": [2.13], "species Nb": [2.54]}, "height_over_the_clean_face's_outermost_heavy_atom_ang": 0.2, "binding_energy_eV": {"r²SCAN": 104.87, "HSE06": 105.0, "PBEsol": 104.89}, "shifts": [{"from": "the substrate's own line", "eV": {"r²SCAN": 0.62, "HSE06": 0.71, "PBEsol": 0.55}, "initial-state_part_in_r²SCAN_eV": 0.51, "final-state_part_in_r²SCAN_eV": 0.11}], "in_r²SCAN": {"bader_charge_without_and_with_the_hole_e": [0.58, -0.41], "correction_for_the_hole's_images_already_included_eV": 2.44}}, {"line": "Si 2p3/2", "atom": "Si5", "which_is": "surface Si bonded to 3 Si, and to Nb of the species", "atoms_like_it_with_itself": 2, "bond_lengths_ang": {"Si": [2.34, 2.36, 2.42], "species Nb": [2.57]}, "height_over_the_clean_face's_outermost_heavy_atom_ang": -0.3, "binding_energy_eV": {"r²SCAN": 103.86, "HSE06": 103.94, "PBEsol": 104.01}, "shifts": [{"from": "the substrate's own line", "eV": {"r²SCAN": -0.38, "HSE06": -0.35, "PBEsol": -0.33}, "initial-state_part_in_r²SCAN_eV": -0.29, "final-state_part_in_r²SCAN_eV": -0.09}], "in_r²SCAN": {"bader_charge_without_and_with_the_hole_e": [-0.19, -1.26], "range_of_the_like_atoms'_initial-state_shifts_from_this_one_eV": [0.0, 0.15], "correction_for_the_hole's_images_already_included_eV": 2.4}}, {"line": "Si 2p3/2", "atom": "Si6", "which_is": "surface Si bonded to 3 Si, and to Cl of the species", "atoms_like_it_with_itself": 2, "bond_lengths_ang": {"Si": [2.35, 2.35, 2.43], "species Cl": [2.07]}, "height_over_the_clean_face's_outermost_heavy_atom_ang": -0.3, "binding_energy_eV": {"r²SCAN": 105.05, "HSE06": 105.11, "PBEsol": 105.06}, "shifts": [{"from": "the substrate's own line", "eV": {"r²SCAN": 0.8, "HSE06": 0.82, "PBEsol": 0.72}, "initial-state_part_in_r²SCAN_eV": 0.63, "final-state_part_in_r²SCAN_eV": 0.17}], "in_r²SCAN": {"bader_charge_without_and_with_the_hole_e": [0.6, -0.5], "range_of_the_like_atoms'_initial-state_shifts_from_this_one_eV": [0.0, 0.22], "correction_for_the_hole's_images_already_included_eV": 2.42}}], "agreement_of_the_functionals": {"shifts_whose_sign_they_agree_on": 6, "shifts_whose_sign_they_disagree_on": 0, "their_mean_span": "0.14 eV, or 8% of the shifts' mean size"}, "clean_face's_top_atoms'_binding_energies_in_r²SCAN_eV": ["Si bonded to 3 Si, 0.0 Å deep: 103.74", "Si bonded to 4 Si, 1.5 Å deep: 104.27", "Si bonded to 3 Si, 0.7 Å deep: 104.46"], "structure": {"about": "In Å, with z along the outward normal. The atoms with lines are numbered, and the rest of the species and the slab's nearest atoms follow.", "cell_ang": [[10.872, 0.0, 0.0], [0.0, 10.872, 0.0], [0.0, 0.0, 22.0]], "atoms": ["Nb1 0.00 0.00 0.00", "Cl2 4.44 -1.76 0.51", "Cl3 0.99 -1.10 1.71", "Si4 2.25 0.84 -0.83", "Si5 -0.91 -1.99 -1.34", "Si6 3.73 -1.02 -1.30", "Cl 1.38 -4.34 0.52", "Cl -1.27 1.81 0.50", "Cl 3.16 1.75 0.88", "Si 0.86 -3.64 -1.36", "Si -2.71 -2.99 -2.46", "Si 5.44 0.02 -2.53", "Si 2.69 -2.74 -2.53", "Si 0.05 -0.24 -2.60", "Si 2.76 2.45 -2.52", "Si -1.37 -4.14 -4.02", "Si 4.82 3.25 -1.78", "Si 8.01 2.60 -2.51", "Si 4.09 1.20 -4.03", "Si -0.05 -5.46 -2.56", "Si 1.42 -1.45 -4.02"]}, "run_times": ["the ground state of a slab in VASP, in PBEsol and then r²SCAN, with its answer to a field (78 atoms): 653 s on 16 vCPUs (AMD EPYC).", "the ground state of a slab in VASP, in PBEsol and then r²SCAN and then HSE06 (78 atoms): 523 s on 16 vCPUs (Intel Xeon).", "a core hole of a slab in VASP, in PBEsol and then r²SCAN, 6 runs (78 atoms): 198 to 275 s each on 16 vCPUs (AMD EPYC).", "a core hole of a slab in VASP, in PBEsol and then r²SCAN and then HSE06, 6 runs (78 atoms): 340 to 493 s each on 16 vCPUs (AMD EPYC, Intel Xeon)."]}